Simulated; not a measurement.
{"formula": "Ca10Si3O12(SO4)3F2", "space_group": "P-6", "property": "refractive index and optical absorption", "method": {"name": "r²SCAN by independent particles, moved to HSE06's gap, without excitons, local fields, phonons or spin–orbit coupling", "program": "dft", "known_error": "In our tests on 54 crystals with direct gaps over 1.2 eV, it missed the refractive index measured below the gap by 3% on average, while Abbe numbers were about a quarter too high, and absorption near the edge was often only half the measured."}, "notes": ["The onsets share the error of HSE06's gap. In our tests on 19 crystals other than halides to which it gave over 6 eV, HSE06 missed the measured gap, mostly an edge of absorption, by 0.65 eV on average, and was usually too narrow.", "The remaining notes are on the crystal's structure and ground state.", "The gap in r²SCAN is typically 20 to 30% too narrow, by our tests."], "structure": {"cell": {"a": 9.408, "c": 6.916}, "sites": [["Ca", "2g", 0, 0, 0.2243], ["Ca", "2h", "1/3", "2/3", 0.227], ["Ca", "3j", 0.4224, 0.0857, 0], ["Ca", "3k", 0.4308, 0.3462, 0.5], ["Si", "3j", 0.056, 0.6959, 0], ["S", "3k", 0.0433, 0.3003, 0.5], ["O", "3j", 0.1928, 0.1606, 0], ["O", "3j", 0.197, 0.453, 0], ["O", "3k", 0.074, 0.8677, 0.5], ["O", "3k", 0.1623, 0.4779, 0.5], ["O", "6l", 0.0014, 0.5788, 0.1922], ["O", "6l", 0.3153, 0.0644, 0.3288], ["F", "1e", "2/3", "1/3", 0], ["F", "1f", "2/3", "1/3", 0.5]], "relaxed_in": "r²SCAN", "starting_structure": "a calculated one from the Materials Project"}, "values": {"refractive_index_at_long_wavelengths": 1.66, "electronic_permittivity": 2.76, "refractive_index_at_589_nm": 1.68, "refractive_index_at_589_nm_by_polarisation": {"across c": 1.67, "along c": 1.68}, "birefringence_at_long_wavelengths": 0.009, "birefringence_at_589_nm": 0.01, "abbe_number": 68, "onset_of_direct_absorption_at_1_per_μm_eV": 7.33, "onset_above_band_gap_eV": 0.97, "onset_of_direct_absorption_at_10_per_μm_eV": 7.67, "direct_absorption_at_589_nm_per_μm": 0, "efficiency_of_an_ideal_solar_cell_0.5_μm_thick_by_direct_absorption_percent": 0.0}, "ground_state": {"method": "r²SCAN", "program": "dft", "energy_above_hull_meV_per_atom": 11, "magnetic_order": "none"}, "notes_on_the_results": {"notes": ["Every transition is moved up by 1.05 eV, which makes the least direct gap 6.36 eV, as in HSE06. That is also its band gap.", "The transition across r²SCAN's least direct gap, at Γ, is forbidden or nearly so: its Kane energy 2|p|²/m is under 0.01 eV. The first transition at that point whose mean Kane energy is 1 eV or more lies 0.98 eV higher.", "Direct absorption that is under 1 per μm, but can still matter in a thick piece, begins at the least direct gap of 6.36 eV.", "Some polarisation reaches 1 per μm at 7.23 eV, and at 7.34 eV all of them do, a spread of 0.11 eV. By axis, it is first reached at 7.34 eV across c and 7.23 eV along c. In between, the strongest absorption falls back to 1.2 per μm, at 7.33 eV.", "Up to 13 eV, the mean ε₂, smoothed by 0.1 eV, has a peak of 4.0 at 10.2 eV."]}, "run_times": {"this_property": ["HSE06 single point with band energies (42 atoms, 12 k-points, bands at 4 k-points): 56 s on 16 vCPUs (AMD EPYC).", "r²SCAN single point with independent-particle optics (42 atoms, 36 k-points, 312 bands, k·p interpolation between the k-points): 3.6 min on 4 vCPUs (AMD EPYC).", "r²SCAN single point with independent-particle optics (42 atoms, 36 k-points, 1 k-point for the optics, 126 empty bands): 72 s on 4 vCPUs (AMD EPYC).", "Together these used 34 vCPU-minutes."]}}